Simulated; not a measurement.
{"formula": "RbTlTe5", "space_group": "Cm", "property": "band gap", "method": {"name": "HSE06, without phonons or spin–orbit coupling, but for the values that name the coupling", "program": "dft", "known_error": "In our tests on 27 semiconductors to which it gave under 1 eV, HSE06 missed the measured gap by 0.2 eV on average."}, "notes": ["HSE06's band edges were sought on its k-mesh, at points where the ground state's bands lie at or near their edges, and where its own levels pointed to a narrower gap. So a place that symmetry doesn't fix is usually taken from those bands, and is only rough.", "The change that spin–orbit coupling makes to the gap is from HSE06 made self-consistent with it.", "Coordinates of k are in the reciprocal axes of the conventional cell.", "The remaining notes are on the crystal's structure and ground state.", "The ground state's two gaps alone don't show whether spin–orbit coupling has inverted the bands."], "values": {"band_gap_eV": 0.42, "gap_type": "indirect", "valence_top_at": "Γ", "conduction_bottom_at": "near k = (0.45, 0, 0.27)", "least_direct_gap_eV": 0.83, "least_direct_gap_at": "Γ", "band_gap_with_spin_orbit_eV": 0.37, "least_direct_gap_with_spin_orbit_eV": 0.77}, "structure": {"cell": {"a": 11.394, "b": 8.945, "c": 5.651, "beta": 116.57}, "sites": [["Rb", "2a", 0, 0, 0], ["Tl", "2a", 0.3806, 0, 0.7112], ["Te", "2a", 0.6846, 0, 0.3397], ["Te", "4b", 0.0832, 0.2588, 0.5833], ["Te", "4b", 0.278, 0.249, 0.1097]], "relaxed_in": "r²SCAN+rVV10", "starting_structure": "a calculated one from the Open Quantum Materials Database"}, "ground_state": {"method": "r²SCAN+rVV10", "program": "dft", "energy_above_hull_meV_per_atom": 9, "band_gap_eV": 0.13, "band_gap_with_spin_orbit_eV": 0.1, "magnetic_order": "none"}, "run_times": {"this_property": ["HSE06 single point with band energies, 6 runs (7 atoms): from 12 s (24 k-points, bands at 5 k-points) to 30 s (75 k-points, bands at 11 k-points) on 16 vCPUs (AMD EPYC), summing to 2.1 min.", "HSE06+SOC single point with band energies, 4 runs (7 atoms, 36 k-points): from 2.3 min (bands at 2 k-points) to 4.8 min (bands at 14 k-points) on 16 vCPUs (AMD EPYC), summing to 16 min.", "Together these used 4.9 vCPU-hours."]}}